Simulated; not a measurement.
{"formula": "EuMn2As2", "space_group": "P-3m1", "property": "optical response and colour of a metal", "method": {"name": "r²SCAN", "program": "dft", "known_error": "In our tests on 21 metals, its reflectance near 633 nm missed the measured one by 4 percentage points in the median, but by 19 to 28 in copper, TiN and AuAl₂, and in an earlier test by 38 in VN."}, "notes": ["The spectrum is that of independent particles, without local fields or spin–orbit coupling. The free electrons' damping isn't calculated, but taken as 0.1 eV. The transitions between bands are smeared by 0.1 eV, and their lifetimes, which would smooth peaks and dips, are left out.", "A reflectance is a flat surface's at normal incidence, and the colour is that of its mirror reflection in daylight. They and ε are means over polarisations. The film is free-standing and has that mean ε, and the sunlight is AM1.5G. The sphere is far smaller than the wavelength, and a value for a range is a mean over photon energy.", "The remaining notes are on the crystal's structure and ground state.", "r²SCAN can make the volume of a compound of divalent Eu 5% too small.", "r²SCAN can give a metal moments that are too large, or that the real one lacks, and can choose the wrong order.", "r²SCAN's large moments on Mn made several metals' volumes over 5% too large in our tests."], "caution": "Some of these results are doubtful; see the notes after them.", "structure": {"cell": {"a": 4.256, "c": 7.079}, "sites": [["Eu", "1a", 0, 0, 0], ["Mn", "2d", "1/3", "2/3", 0.3804], ["As", "2d", "1/3", "2/3", 0.7361]], "relaxed_in": "r²SCAN", "starting_structure": "a calculated one from the Materials Project"}, "values": {"unscreened_plasma_energy_of_free_electrons_eV": null, "polarisation_of_plasmon_and_onset": "none, as they are those of the mean ε", "lowest_plasmon_eV": null, "interband_onset_eV": null, "reflectance_percent": {"450 nm": 37, "550 nm": 35, "633 nm": 36, "650 nm": 37}, "permittivity_at_633_nm": {"ε1": 12, "ε2": 8.8}, "interband_ε2": {"0.5 eV": 9.5, "0.75 eV": 6.8, "1 eV": 3.9, "1.25 eV": 4.3, "1.5 eV": 4.9, "2 eV": 8.9, "3 eV": 10, "5 eV": 7.7}, "colour_CIELAB": {"L*": 66, "a*": 2, "b*": -2, "C*": 3}, "sunlight_absorbed_by_an_opaque_piece_percent": 66, "daylight_through_a_10_nm_film_percent": 41, "width_of_hyperbolic_range_eV": 0.0, "absorption_of_a_small_sphere_in_water_um2_per_um3": {"400 to 700 nm": 9.2, "700 to 1350 nm": 2.6}, "mean_interband_ε2_from_800_to_2500_nm": 5.5}, "ground_state": {"method": "r²SCAN", "program": "dft", "energy_above_hull_meV_per_atom": 0, "magnetic_order": "ferrimagnetic", "kind_of_order_is_decided_in_this_method": false}, "notes_on_the_results": {"notes": ["In this method it is a semimetal, whose few free carriers depend on how the Fermi level is smeared. Their plasma energy comes out about 0.8 eV (0.8 across c and 0.6 along c), which is too rough to count as a value, and the plasmon gets none either.", "Up to 8 eV, the mean ε₂ of the transitions between bands has local peaks of 9.6 at 0.5 eV and 10 at 3.2 eV. It is already over 1 at 0.3 eV, the lowest energy that is looked at, so no onset is given.", "At 633 nm, depending on the polarisation, it reflects 35% across c and 40% along c, a contrast of 5 points.", "The absorption of a small sphere of it in water has no strong, clear peak between 0.5 and 5 eV, but rises to 47 μm² per μm³ by 5 eV. The sphere's plasmon needs ε₁ near −3.5 and a small ε₂.", "From 6.61 eV to 6.85 eV, ε₁ is negative for one polarisation and positive for another. But to count as hyperbolic it has to be larger in size than ε₂ in both, and no such range is 0.05 eV wide. Within that stretch it comes nearest at 6.72 eV, where ε is 0.23 + 6.2i across c and −0.67 + 7.1i along c.", "These are the figures of the magnetic order that is given, and can change much with that order. The plasma energy and colour can be far off if the moments are false. Its magnetic order, with its orbitals, has less symmetry than the structure, and so adds to any difference between polarisations. Domains, or warmth, would average that part out. r²SCAN misplaces the f levels of Eu, so the transitions from or to them are unreliable.", "The remaining notes are on the crystal's structure and ground state.", "The magnetic order is undecided, since the lowest states are too close to rank with confidence.", "In its magnetic order, a distortion shifts atoms by up to 0.02 Å, which is averaged out in the structure that is given.", "r²SCAN puts europium's filled 4f states too high, which often closes a gap, and then makes its magnetic order unreliable. In that functional the crystal's electrons nearly fill whole bands, so the real one may well be a semiconductor."]}, "run_times": {"this_property": ["r²SCAN single point with independent-particle optics (5 atoms, 1,176 k-points, 97 bands, k·p interpolation between the k-points, spin-polarised): 2.6 min on 4 vCPUs (AMD EPYC)."]}}